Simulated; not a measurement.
{"material": "amorphous SiO₂/largely crystalline HfO₂ with an oxide layer of 50% Dy and 50% Pa", "family": "dipole layers between amorphous silica and largely crystalline hafnia", "design": {"dopant": "Dy", "codopant": "Pa", "share": 50}, "added_cations_1e14_per_cm2": {"Dy": 3.63, "Pa": 3.63}, "method": "Learned potentials made this structure. NEP89 quenched the two films, and PET-MAD relaxed them, and then, with every mass set to 25 u, melted the middle of the stack at 5000 K, held it at 3200 K for 4.5 ps, cooled it to 1400 K in 9 ps and then to 100 K, and relaxed it. r²SCAN in our DFT code at 500 eV (PAW, Γ point, dipole correction) then relaxed it for up to 12 steps, towards 0.12 eV/Å. Atoms tagged 0 stayed where the potentials put them, and those tagged 2 moved as one body. The undoped stacks' and crystalline oxides' values were calculated beforehand in our DFT code, with the same PAW files. A threshold shift is the vacuum step of a blank, which is the same stack with a layer of HfO₂, less this stack's. The learned potential is poor for open 4f shells, so it melted Y in place of Dy, and only the DFT relaxation tells the two apart. There Dy is trivalent, with its 4f electrons held in the core, so their levels are left out of the gap.", "check_against_measurements": "This method missed its check: for six elements, differences between mean shifts were 0.32 V off, where 0.25 was allowed and predicting no change gives 0.44. That supports a large change's direction, and not its size. The other quantities are unchecked. Measured with Dy alone, in other stacks: about −0.25 V from a 1 nm cap, of which an unknown share reached the interface (Van Elshocht et al., Journal of Vacuum Science and Technology B 27, 209, 2009). No measured shift was compared for Pa.", "limits": "There is no silicon channel, gate metal or fixed charge, and the layer was put at the interface by hand. The potentials have no explicit long-range electrostatics. PET-MAD's energies favour large dipoles more than r²SCAN's do, so it probably exaggerates differences between layers. The slab's free faces can set its gap. The melt's height is fixed by an assumed volume for each oxide, which the added thickness mostly repeats.", "note": "This is one small glass. Its step scatters from glass to glass by 0.6 to 1.2 V, depending on the layer, so only the mean of many is a prediction. A state's shares are as our DFT code divides it among the atoms, and another division would give other shares.", "caution": "Some of these results are doubtful; see the notes after them.", "zero_of_the_shifts": "The blank only adds HfO₂ to HfO₂, which should shift nothing, yet its vacuum step lies 0.26 ± 0.05 V from that of the stack with no layer, for an unknown cause. So the zero of these shifts is unsure by about that much, and those from the blank were mostly more negative than the measured ones. This layer's mean shift is negative from the blank and positive from the stack with no layer, so the calculation doesn't show which way it moves a threshold.", "threshold_shift_of_all_cells_V": {"mean": -0.192, "standard_error": 0.068, "cells": 128, "mean_from_the_stack_with_no_layer": 0.073}, "r2SCAN": {"vacuum_step_hafnia_less_silica_eV": -1.647, "slab_gap_eV": 2.959, "highest_filled_state_shares": {"Si": 0.02, "O": 0.89, "Hf": 0.0, "Dy": 0.01, "Pa": 0.07}, "lowest_empty_state_shares": {"Si": 0.0, "O": 0.1, "Hf": 0.01, "Dy": 0.0, "Pa": 0.89}, "threshold_shift_V": 0.251, "largest_force_left_eV_per_angstrom": 0.093, "dopants": {"Dy": {"effective_coordination_number": 5.31, "oxygen_bond_angstrom": 2.245, "share_of_its_oxygens_on_Si": 0.21, "share_of_its_oxygens_on_Hf": 0.68}, "Pa": {"effective_coordination_number": 4.6, "oxygen_bond_angstrom": 2.104, "share_of_its_oxygens_on_Si": 0.37, "share_of_its_oxygens_on_Hf": 0.47}}, "Si_O_Si_bridges": 43, "oxygens_on_one_Si": 10, "O_O_bonds": 0}, "structure_from_the_learned_potentials": {"cell_angstrom": [10.5, 10.5, 29.0], "elements": "Si O O Si O O O O O O O O O O Si O O O O Si O Si O Si O O O Si O O Si O Si Si O O O O O Si O O Si Si Si Si Si O O O O O O Si Si O O O Si Si Si Si O O O O O O Si Si O O O O Hf O O Hf Hf O O Hf O O O O O Hf Hf O O Hf Hf O O Hf O O O O O Hf O O O Hf Hf Hf O O Hf O O O Hf O O O O O O O O Hf O Hf Hf Hf Hf O O O O O O O O Hf Hf Hf Hf O O O O O O O O O Dy O Pa O Dy O Dy O Pa O O Dy Pa O O O Pa O", "tags": "100111110011010010000000101011011001100100010100000110010011110011111001221221222221111112221121211121212221121212221122112211212111221212221111111111111111111111111111", "positions_angstrom": [[5.462, 5.318, 9.782], [6.033, 1.217, 6.126], [3.886, 8.082, 8.442], [3.096, 3.579, 10.671], [10.226, 1.743, 12.03], [1.803, 0.395, 11.098], [10.053, 0.381, 9.717], [7.009, 5.133, 10.203], [4.447, 2.524, 7.853], [1.002, 2.716, 5.089], [2.559, 2.847, 12.06], [7.317, 2.905, 11.562], [8.086, 0.843, 7.812], [1.623, 7.595, 9.615], [3.244, 1.565, 8.382], [6.092, 9.52, 7.658], [2.297, 4.966, 10.467], [9.304, 9.105, 7.861], [6.905, 5.936, 5.855], [1.547, 9.244, 5.693], [5.449, 5.414, 8.105], [9.769, 4.477, 8.322], [0.288, 3.91, 7.222], [2.596, 6.413, 5.816], [7.052, 0.115, 12.114], [10.462, 9.365, 5.414], [7.877, 9.508, 9.931], [6.982, 0.121, 6.828], [3.389, 9.328, 15.347], [4.634, 4.025, 10.386], [2.14, 1.703, 5.704], [10.208, 9.642, 12.15], [3.008, 9.2, 13.767], [4.805, 9.402, 8.629], [7.857, 9.764, 5.76], [8.953, 3.555, 9.4], [3.95, 8.458, 12.666], [8.753, 5.523, 7.632], [1.642, 5.239, 5.218], [2.863, 1.198, 12.062], [5.622, 3.816, 5.954], [9.032, 7.354, 5.797], [8.516, 5.862, 6.068], [6.705, 9.48, 11.042], [4.952, 2.414, 6.302], [0.17, 0.438, 11.222], [9.152, 8.893, 6.226], [4.192, 6.049, 5.797], [2.104, 0.169, 5.152], [2.278, 7.878, 5.111], [9.487, 4.816, 5.207], [2.727, 2.361, 9.664], [10.344, 10.283, 14.768], [5.515, 5.344, 6.469], [2.284, 7.912, 8.193], [5.327, 9.555, 10.148], [2.138, 6.531, 7.371], [2.01, 1.713, 7.34], [8.825, 10.269, 8.873], [0.0, 9.098, 13.648], [1.214, 6.134, 10.198], [8.106, 4.058, 10.752], [3.814, 0.082, 8.22], [1.738, 9.137, 7.297], [0.097, 5.48, 9.296], [8.996, 8.146, 19.517], [4.842, 6.61, 10.615], [1.52, 8.484, 13.742], [5.076, 7.356, 12.077], [0.465, 4.179, 5.632], [3.65, 2.209, 5.355], [2.652, 0.326, 13.476], [7.218, 10.13, 23.844], [1.97, 3.119, 23.862], [6.955, 8.473, 19.537], [1.971, 10.124, 23.85], [4.414, 6.616, 23.911], [10.105, 6.729, 18.657], [5.843, 3.119, 22.37], [9.658, 3.123, 23.908], [7.218, 3.126, 23.838], [0.598, 10.124, 22.378], [9.66, 6.626, 23.902], [3.147, 3.062, 19.248], [5.206, 8.597, 18.313], [6.184, 10.164, 20.308], [1.686, 5.35, 14.491], [7.73, 3.742, 16.026], [4.959, 6.636, 17.997], [1.97, 6.626, 23.86], [4.414, 3.114, 23.906], [0.6, 3.126, 22.387], [2.143, 4.823, 19.732], [7.867, 9.992, 18.304], [9.983, 4.874, 22.092], [4.483, 2.912, 17.58], [2.006, 8.372, 21.898], [7.118, 6.806, 17.878], [5.842, 1.427, 17.949], [6.668, 8.756, 15.575], [7.255, 8.374, 21.893], [6.952, 4.829, 19.653], [9.981, 8.375, 22.086], [0.8, 0.947, 18.025], [2.01, 4.876, 21.905], [8.513, 8.374, 23.475], [3.262, 1.367, 23.483], [7.035, 1.312, 19.531], [0.665, 8.532, 18.141], [7.256, 4.882, 21.889], [2.032, 1.321, 19.696], [4.413, 10.116, 23.908], [0.729, 3.18, 20.22], [9.659, 10.124, 23.901], [8.509, 1.374, 23.472], [7.253, 1.375, 21.886], [3.526, 1.282, 16.882], [9.057, 1.502, 19.404], [9.982, 1.377, 22.088], [4.727, 1.367, 22.086], [3.253, 10.398, 19.529], [3.239, 6.443, 19.099], [4.732, 4.87, 22.095], [3.262, 8.366, 23.484], [4.67, 3.485, 13.545], [1.071, 4.1, 15.986], [8.51, 4.874, 23.475], [9.884, 10.057, 18.785], [5.844, 10.12, 22.376], [0.866, 4.793, 18.121], [4.499, 6.545, 16.105], [0.9, 6.53, 20.217], [2.006, 1.379, 21.898], [4.73, 8.368, 22.093], [5.466, 0.758, 14.59], [7.22, 6.625, 23.854], [0.67, 10.183, 20.311], [0.601, 6.625, 22.383], [5.849, 6.62, 22.38], [3.265, 4.867, 23.488], [9.713, 3.331, 18.724], [6.082, 6.655, 20.211], [5.121, 6.241, 13.235], [5.276, 4.707, 18.496], [7.78, 2.337, 14.647], [9.85, 4.174, 14.513], [7.48, 5.521, 15.162], [9.7, 6.5, 16.664], [0.746, 6.586, 11.686], [6.504, 8.118, 11.917], [1.819, 0.44, 15.989], [5.699, 3.649, 16.085], [4.285, 4.992, 14.744], [9.101, 4.828, 11.828], [5.175, 10.226, 16.53], [6.231, 3.056, 20.301], [9.834, 1.905, 14.054], [9.752, 3.233, 16.754], [6.1, 1.801, 13.023], [9.002, 5.143, 19.447], [3.066, 4.043, 16.471], [2.377, 8.469, 19.689], [10.342, 5.726, 13.278], [9.518, 7.816, 14.003], [1.24, 2.335, 15.158], [7.679, 3.478, 18.154], [8.018, 7.444, 15.87], [4.422, 1.142, 11.723]]}, "structure_after_r2SCAN": {"cell_angstrom": [10.5, 10.5, 29.0], "elements": "Si O O Si O O O O O O O O O O Si O O O O Si O Si O Si O O O Si O O Si O Si Si O O O O O Si O O Si Si Si Si Si O O O O O O Si Si O O O Si Si Si Si O O O O O O Si Si O O O O Hf O O Hf Hf O O Hf O O O O O Hf Hf O O Hf Hf O O Hf O O O O O Hf O O O Hf Hf Hf O O Hf O O O Hf O O O O O O O O Hf O Hf Hf Hf Hf O O O O O O O O Hf Hf Hf Hf O O O O O O O O O Dy O Pa O Dy O Dy O Pa O O Dy Pa O O O Pa O", "tags": "100111110011010010000000101011011001100100010100000110010011110011111001221221222221111112221121211121212221121212221122112211212111221212221111111111111111111111111111", "positions_angstrom": [[5.457, 5.272, 9.745], [6.033, 1.217, 6.126], [3.886, 8.082, 8.442], [3.075, 3.571, 10.658], [10.353, 1.78, 11.899], [1.882, 0.34, 10.995], [10.121, 0.404, 9.624], [6.99, 5.055, 10.198], [4.447, 2.524, 7.853], [1.002, 2.716, 5.089], [2.596, 2.788, 12.039], [7.376, 2.756, 11.46], [8.086, 0.843, 7.812], [1.628, 7.581, 9.623], [3.244, 1.565, 8.382], [6.092, 9.52, 7.658], [2.285, 4.975, 10.537], [9.304, 9.105, 7.861], [6.905, 5.936, 5.855], [1.547, 9.244, 5.693], [5.449, 5.414, 8.105], [9.769, 4.477, 8.322], [0.288, 3.91, 7.222], [2.596, 6.413, 5.816], [7.047, 0.006, 12.15], [10.462, 9.365, 5.414], [7.942, 9.539, 9.937], [6.982, 0.121, 6.828], [3.474, 9.23, 15.206], [4.605, 4.0, 10.329], [2.14, 1.703, 5.704], [10.254, 9.682, 12.053], [3.075, 9.14, 13.633], [4.805, 9.402, 8.629], [7.857, 9.764, 5.76], [8.952, 3.505, 9.342], [4.017, 8.423, 12.527], [8.753, 5.523, 7.632], [1.642, 5.239, 5.218], [2.916, 1.15, 11.975], [5.622, 3.816, 5.954], [9.032, 7.354, 5.797], [8.516, 5.862, 6.068], [6.753, 9.43, 11.003], [4.952, 2.414, 6.302], [0.254, 0.454, 11.11], [9.152, 8.893, 6.226], [4.192, 6.049, 5.797], [2.104, 0.169, 5.152], [2.278, 7.878, 5.111], [9.487, 4.816, 5.207], [2.684, 2.379, 9.638], [10.391, 10.177, 14.68], [5.515, 5.344, 6.469], [2.284, 7.912, 8.193], [5.365, 9.522, 10.137], [2.138, 6.531, 7.371], [2.01, 1.713, 7.34], [8.855, 10.29, 8.847], [0.064, 9.048, 13.507], [1.196, 6.132, 10.216], [8.094, 3.962, 10.68], [3.814, 0.082, 8.22], [1.738, 9.137, 7.297], [0.098, 5.459, 9.306], [9.08, 8.03, 19.21], [4.841, 6.586, 10.522], [1.582, 8.445, 13.593], [5.134, 7.318, 11.957], [0.465, 4.179, 5.632], [3.65, 2.209, 5.355], [2.713, 0.264, 13.378], [7.32, 10.018, 23.564], [2.072, 3.006, 23.582], [7.038, 8.358, 19.282], [2.073, 10.011, 23.57], [4.516, 6.503, 23.631], [10.213, 6.618, 18.394], [5.945, 3.007, 22.09], [9.76, 3.01, 23.628], [7.32, 3.014, 23.558], [0.7, 10.012, 22.098], [9.762, 6.514, 23.622], [3.266, 2.98, 19.007], [5.256, 8.476, 18.106], [6.27, 10.054, 20.032], [1.661, 5.258, 14.32], [7.859, 3.724, 15.765], [5.006, 6.528, 17.755], [2.072, 6.514, 23.58], [4.516, 3.001, 23.626], [0.702, 3.013, 22.107], [2.232, 4.702, 19.479], [7.94, 9.885, 18.045], [10.085, 4.761, 21.812], [4.596, 2.857, 17.321], [2.109, 8.259, 21.618], [7.158, 6.696, 17.601], [5.972, 1.39, 17.665], [6.73, 8.768, 15.387], [7.357, 8.261, 21.613], [7.043, 4.731, 19.39], [10.083, 8.263, 21.806], [0.882, 0.832, 17.772], [2.112, 4.764, 21.625], [8.615, 8.262, 23.195], [3.364, 1.254, 23.203], [7.125, 1.192, 19.27], [0.78, 8.432, 17.885], [7.358, 4.769, 21.609], [2.162, 1.212, 19.388], [4.515, 10.004, 23.628], [0.827, 3.062, 19.944], [9.762, 10.012, 23.621], [8.612, 1.262, 23.192], [7.355, 1.262, 21.606], [3.547, 1.185, 16.831], [9.128, 1.409, 19.129], [10.084, 1.265, 21.808], [4.829, 1.255, 21.807], [3.363, 10.27, 19.315], [3.295, 6.324, 18.827], [4.834, 4.758, 21.815], [3.364, 8.253, 23.204], [4.791, 3.483, 13.291], [1.116, 3.95, 15.782], [8.612, 4.761, 23.195], [9.985, 9.952, 18.509], [5.946, 10.007, 22.096], [0.94, 4.673, 17.862], [4.563, 6.458, 15.868], [0.994, 6.424, 19.955], [2.108, 1.266, 21.618], [4.832, 8.255, 21.813], [5.427, 0.788, 14.548], [7.322, 6.513, 23.574], [0.762, 10.078, 20.03], [0.703, 6.512, 22.103], [5.951, 6.508, 22.101], [3.367, 4.755, 23.208], [9.786, 3.236, 18.488], [6.169, 6.548, 19.945], [5.167, 6.204, 13.109], [5.345, 4.61, 18.269], [7.831, 2.24, 14.498], [9.886, 3.997, 14.373], [7.754, 5.514, 14.816], [9.766, 6.438, 16.414], [0.651, 6.557, 11.688], [6.592, 8.014, 11.796], [1.906, 0.325, 15.804], [5.796, 3.713, 15.813], [4.256, 4.923, 14.515], [9.078, 4.735, 11.762], [5.233, 10.146, 16.401], [6.346, 2.944, 20.021], [9.881, 1.753, 13.919], [9.829, 3.055, 16.539], [6.125, 1.74, 12.945], [9.096, 5.062, 19.202], [3.135, 3.904, 16.213], [2.46, 8.353, 19.429], [10.219, 5.658, 13.234], [9.545, 7.799, 13.834], [1.308, 2.195, 14.949], [7.768, 3.464, 17.86], [8.046, 7.425, 15.678], [4.472, 1.097, 11.634]]}, "notes_on_the_results": {"known_limit": "Where our DFT code holds a lanthanide's 4f shell in the core, it uses pslibrary's PAW files with an added f projector. That projector was set by agreement with VASP, so a repeat in VASP isn't wholly independent. "}, "run_times": ["melt and quench of 2 cells with the learned potential PET-MAD, 64 runs (168 atoms): 2,068 to 5,717 s each on 4 vCPUs (AMD EPYC, Intel Xeon).", "r²SCAN relaxation in our DFT code, 128 runs (168 atoms): 324 to 1,745 s each on 16 vCPUs (AMD EPYC, Intel Xeon).", "HSE06 single point in our DFT code, 4 runs (168 atoms): 558 to 1,203 s each on 16 vCPUs (AMD EPYC, Intel Xeon)."]}